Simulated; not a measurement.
{"formula": "MgCd4Te5", "space_group": "I-4m2", "property": "point defect", "of": {"defect": "Li on Cd's site", "site": ["Cd", "4e", 0, 0, 0.1997]}, "method": {"name": "HSE06 supercell at one k-point, with the atoms held where r²SCAN+rVV10 left them after a search in PBEsol, and corrected for its size", "program": "VASP 6.6.1, with our DFT code for the band gap and the permittivities, and pydefect 0.10.1 for the correction", "known_error": "Only two deep acceptors' levels were checked, which were 0.06 and 0.13 eV deeper than measured."}, "notes": ["Charges from +1 to −1 were calculated, in a supercell of 50 atoms whose images lie 10.3 Å apart. There, at one mean-value k-point, away from Γ, VASP relaxed twelve defect structures with PBEsol, and then, with r²SCAN+rVV10, the best at each charge that the defect held. A relaxation stops, often at its first step in the second functional, once it is predicted to gain under 4 meV more in the first or 8 meV in the second, and that gain is counted. One that runs out of steps may have up to 50 meV left. The size correction (after Kumagai and Oba) uses a static permittivity of 9.6 to 9.7 by axis. Of two sites it is on the one that is lowest at a charge of −1, by 0.00 eV in PBEsol. Its other charges were started only there, and on another site its levels may differ.", "This Li has no valence electron left to give once the defect's charge is −1, so at +1 the further holes are on the host's atoms. Only the nearest neighbours are listed, so longer bonds may be left out.", "The remaining notes are on the crystal's structure and ground state.", "The gap in r²SCAN+rVV10 is typically 20 to 30% too narrow, by our tests.", "With spin–orbit coupling a gap in r²SCAN+rVV10 is usually too narrow, so it needn't be nearer the real one than the gap without."], "caution": "Some of these results are doubtful; see the notes after them.", "values": {"host_band_gap_eV": 1.86, "stable_charges": [1, 0, -1], "transition_levels": [{"charges": "+1/0", "above_valence_band_eV": null, "below_conduction_band_eV": null}, {"charges": "0/-1", "above_valence_band_eV": null, "below_conduction_band_eV": null}]}, "structure": {"cell": {"a": 4.602, "c": 32.477}, "sites": [["Mg", "2a", 0, 0, 0], ["Cd", "4e", 0, 0, 0.1997], ["Cd", "4e", 0, 0, 0.4009], ["Te", "2c", 0, 0.5, 0.25], ["Te", "4f", 0, 0.5, 0.0484], ["Te", "4f", 0, 0.5, 0.6494]], "relaxed_in": "r²SCAN+rVV10", "starting_structure": "a calculated one, made by putting other elements into a structure from the Materials Project or the Crystallography Open Database and relaxing it with the learned potential PET-OMat"}, "ground_state": {"method": "r²SCAN+rVV10", "program": "our DFT code", "energy_above_hull_meV_per_atom": 1, "magnetic_order": "none"}, "notes_on_the_results": {"notes": ["VASP then ran HSE06 on three of the defect's structures and on the perfect cell, with the atoms held. Those are the states that were stable in r²SCAN or might become so, and the hybrid hasn't tested any other charge. The valence-band top is the perfect cell's highest level, moved by r²SCAN's step from its k-point to the true top, and the gap of 1.9 eV is HSE06's by our DFT code. These values leave out spin–orbit coupling, which narrows the ground state's gap by 0.25 eV.", "A carrier is widely spread in the hybrid. In so small a cell its exchange with itself and the size correction then make its level too deep, so that isn't settled. In our tests such acceptors came out 0.15 to 0.35 eV deeper than measured.", "As the Fermi level rises through the gap, the defect's charge goes from +1 to 0, then −1. (+1/0) isn't settled, and came out 0.02 eV above the valence-band top and 1.84 eV below the conduction-band bottom. (0/−1) isn't settled, and came out 0.08 eV above the valence-band top and 1.78 eV below the conduction-band bottom.", "Counting from the valence-band top, the study from r²SCAN+rVV10's energies, in the same gap, has (0/−1) shallow, about 0.075 eV from the valence-band top by a hydrogen-like model.", "At a charge of −1, it has 4 Te at 2.74 Å, where Cd had 4 Te at 2.82 Å. At a charge of 0, with one unpaired electron, it has 4 Te at 2.73 to 2.79 Å, where Cd had 4 Te at 2.82 Å. At a charge of +1, it has 4 Te at 2.61 to 2.79 Å, where Cd had 4 Te at 2.82 Å, and lies 0.6 Å off the site, and 2 Te atoms have moved 0.9 Å off their sites, and two Te have formed a bond of 2.85 Å.", "At a charge of 0 a carrier has a wide orbital, which in so small a cell gains up to 0.08 eV too much by exchange with itself, so it may be bound that much less."]}, "run_times": {"this_property": ["Our DFT code, r²SCAN single point, 2 runs (10 atoms): 7 s (25 k-points) and 15 s (128 k-points) on 4 vCPUs (Intel Xeon Platinum 8488C).", "Our DFT code, r²SCAN single point with band energies, 3 runs (10 atoms): from 10 s (25 k-points, bands at 3 k-points) to 24 s (25 k-points, bands at 49 k-points) on 4 vCPUs, summing to 45 s.", "Our DFT code, HSE06 single point (10 atoms, 25 k-points): 37 s on 16 vCPUs (AMD EPYC).", "Our DFT code, r²SCAN DFPT Γ-point phonons, permittivity and Born charges with their ground state (10 atoms, 49 k-points, 200-point k-mesh for the density and further k-points of its own for the field's response): 3.2 min on 4 vCPUs (AMD EPYC 9R45).", "pydefect, finite-size charge corrections, 14 runs: 2 to 5 s each on 4 vCPUs, summing to 33 s.", "Its runs, timed or not, include those on the perfect crystal, and the semilocal search for the defect's structures."]}}